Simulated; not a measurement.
{"formula": "Ba2Ag2Te3", "space_group": "C2/m", "property": "band gap", "method": {"name": "HSE06, without phonons or spin–orbit coupling, but for the values that name the coupling", "program": "dft", "known_error": "In our tests on 80 compounds of Cu or Ag, HSE06 missed the measured gap by 0.35 eV on average, and was usually too narrow."}, "notes": ["HSE06's band edges were sought on its k-mesh, at points where the ground state's bands lie at or near their edges, and where its own levels pointed to a narrower gap. So a place that symmetry doesn't fix is usually taken from those bands, and is only rough.", "The change that spin–orbit coupling makes to the gap is from HSE06 made self-consistent with it.", "Coordinates of k are in the reciprocal axes of the conventional cell."], "values": {"band_gap_eV": 1.92, "gap_type": "indirect", "valence_top_at": "Γ", "conduction_bottom_at": "zone-boundary point k = (0, 0, 0.5)", "least_direct_gap_eV": 2.05, "least_direct_gap_at": "near k = (0.2, 0, 0.28)", "band_gap_with_spin_orbit_eV": 1.72, "least_direct_gap_with_spin_orbit_eV": 1.88}, "structure": {"cell": {"a": 17.204, "b": 4.632, "c": 13.593, "beta": 121.32}, "sites": [["Ag", "4i", 0.0344, 0, 0.3298], ["Ag", "4i", 0.4115, 0, 0.3265], ["Ba", "4i", 0.2612, 0, 0.6545], ["Ba", "4i", 0.4036, 0, 0.0472], ["Te", "4i", 0.0887, 0, 0.1617], ["Te", "4i", 0.1653, 0, 0.821], ["Te", "4i", 0.3921, 0, 0.5261]], "relaxed_in": "r²SCAN+rVV10", "starting_structure": "a calculated one from the Alexandria database"}, "ground_state": {"method": "r²SCAN+rVV10", "program": "dft", "energy_above_hull_meV_per_atom": 32, "band_gap_eV": 1.53, "band_gap_with_spin_orbit_eV": 1.37, "magnetic_order": "none"}, "notes_on_the_results": {"notes": ["At their nearest, the two edges' k-points lie 0.27 Å⁻¹ apart."]}, "run_times": {"this_property": ["HSE06 single point with band energies (14 atoms, 24 k-points, bands at 2 k-points): 28 s on 32 vCPUs (AMD EPYC).", "HSE06 single point with band energies (14 atoms, 10 k-points, bands at 2 k-points): 25 s on 16 vCPUs (AMD EPYC).", "HSE06+SOC single point with band energies (14 atoms, 10 k-points, bands at 2 k-points): 2.2 min on 32 vCPUs (AMD EPYC).", "Together these used 93 vCPU-minutes."]}}